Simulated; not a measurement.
{"formula": "SrPdCu", "space_group": "P-6m2", "property": "plasma frequency and Fermi velocity", "method": {"name": "r²SCAN", "program": "The DFT code and BoltzTraP2 26.3.1", "known_error": "In our tests on 28 metals, its plasma frequencies missed the measured ones by 13% in the median and were mostly too high, most of all in the magnets Fe and FeSn, at 1.7 and 2.6 times the measured."}, "notes": ["BoltzTraP2 interpolated the bands from 243 irreducible k-points. The sums over the Fermi surface are at 300 K, without spin–orbit coupling. The plasma frequency is Drude's, unscreened. All electrons are taken to have one mean free path λ, which isn't calculated. Correlations that make electrons heavier are left out."], "structure": {"cell": {"a": 4.312, "c": 4.216}, "sites": [["Sr", "1a", 0, 0, 0], ["Pd", "1d", "1/3", "2/3", 0.5], ["Cu", "1f", "2/3", "1/3", 0.5]], "relaxed_in": "r²SCAN", "starting_structure": "a calculated one from the Alexandria database"}, "values": {"plasma_frequency_eV": 5.03, "rms_fermi_velocity_1e5_m_per_s": 8.2, "resistivity_times_mean_free_path_1e-16_ohm_m2": 16.0, "lowest_plasma_frequency_eV": 3.66, "highest_plasma_frequency_eV": 5.6, "resistivity_times_mean_free_path_along_best_axis_1e-16_ohm_m2": 12.6, "resistivity_times_mean_free_path_along_worst_axis_1e-16_ohm_m2": 34.2}, "ground_state": {"method": "r²SCAN", "program": "dft", "energy_above_hull_meV_per_atom": 44, "magnetic_order": "none"}, "notes_on_the_results": {"notes": ["The plasma frequency is 5.60 eV in the ab plane and 3.66 along c, with a root mean square of 5.03. On their own k-mesh, these sums have 0.33 states per eV and atom at the Fermi level.", "The resistivity times λ is 12.6 × 10⁻¹⁶ Ω m² in the ab plane and 34.2 along c, with a harmonic mean of 16.0."]}, "run_times": {"this_property": ["r²SCAN single point with band energies, 3 runs (3 atoms, 810 k-points): from 13 s (bands at 96 k-points) to 25 s (bands at 320 k-points) on 4 vCPUs (AMD EPYC), summing to 53 s.", "BoltzTraP2, band interpolation and Boltzmann transport, 2 runs (3 atoms, 2 bands): 6 s (96 irreducible k-points) and 7 s (243 irreducible k-points) on 4 vCPUs (AMD EPYC).", "Together these used 4.4 vCPU-minutes."]}}